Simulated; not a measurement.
{"material": "I4/mcm V₅Si₃(110) on Cmcm BaPd(010)", "family": "joints between two conductors", "design": {"substrate": "BaPd", "film": "V5Si3", "fit": 1}, "method": "One abrupt interface between two stoichiometric slabs in vacuum, at 0 K, with the film strained to the substrate. Indices are on the axes of each space group's standard setting. Each crystal was relaxed beforehand in r²SCAN+rVV10 in VASP. The learned potential PET-MAD ranked its faces and endings, and with D3 chose the arrangement, and but for magnetic metals and some other magnets set the film's thinning and inner displacements and each slab's far face, which DFT holds as they are. r²SCAN+rVV10 in our DFT code (PAW, 480 eV, dipole correction) relaxed up to 6 Å on each side of the interface, and the same atoms of each slab alone, for up to three pairs of endings. The values are those of the pair with the highest work of separation less the cost of its two cuts, which is the potential's less what the bare slabs gain in DFT.", "check_against_measurements": {"summary": "The works were compared with published values for 30 pairs. The 6 pairs of solid elements, whose values rest on estimated surface energies, were 0.27 J/m² off (root mean square), but the 24 of a metal on a carbide, nitride or boride, mostly measured as liquid drops and then raised by 28% (the median by which the solid metals' calculated surface energies exceed their liquids' measured surface tensions), were 1.3 J/m² too high on average, and their differences hardly beat predicting none (1.15 against 1.26 J/m²). The work functions of 41 faces, nearly all of elements, were 0.31 eV off, and 0.11 eV too low on average. Works between other compounds, and the distance, are unchecked. About a fifth of the library was added after this comparison: most of its magnets, ordered alloys and semimetals, every crystal of over 24 atoms, and those with Pr, Nd or a noble gas.", "properties": {"work of separation": {"bar": "missed, with an error in a change of 1.18 J/m², against a bar of 0.45 and 1.44 for predicting no change", "least_change_taken_as_resolved": "1.45 J/m²"}, "contact potential": {"bar": "missed, with an error in a change of 0.41 eV, against a bar of 0.30 and 0.82 for predicting no change", "least_change_taken_as_resolved": "0.45 eV"}}}, "warnings": ["Nothing tests how far the two crystals would react in time, or whether this interface could be grown. Other faces, endings or oxygen contents can give very different values."], "caution": "Some of these results are doubtful; see the notes after them.", "substrate": {"formula": "BaPd", "space_group": "Cmcm", "lattice_lengths_A": [4.395, 11.812, 4.611], "face": "(010)", "cells_in_the_ending": 1, "outer_planes_before_relaxing": "Ba, Pd at 0.8 Å, Pd at 2.5 Å", "on_the_relaxed_bare_face": "each element's outermost atom lies at a depth of 0.0 Å for Ba and 1.0 Å for Pd", "bare_work_function_eV": 2.15}, "film": {"formula": "V5Si3", "space_group": "I4/mcm", "lattice_lengths_A": [9.34, 9.34, 4.69], "face": "(110)", "cells_in_the_ending": 1, "outer_planes_before_relaxing": "Si, V₂Si at 1.0 Å, V₂ at 2.0 Å (the cut goes through a plane of Si₂, and leaves it partly filled, with Si)", "on_the_relaxed_bare_face": "each element's outermost atom lies at a depth of 0.0 Å for Si and 0.9 Å for V", "note": "The lattice lengths are the unstrained crystal's, and the bare levels the strained film's.", "bare_work_function_eV": 4.82}, "fit": "2 cells of V₅Si₃(110) on 3 of BaPd(010), with [001] along [001], in 60.8 Å² and 88 atoms; the film is strained by −0.2% and −1.7% in the plane and +0.7% along its normal", "values": {"work_of_separation_J_per_m2": 1.94, "shortest_distance_across_A": 2.42, "contact_potential_eV": 2.67}, "standard_errors": {"work_of_separation_J_per_m2": 0.11, "contact_potential_eV": 0.29, "shortest_distance_across_A": 0.01}, "definitions": {"work_of_separation_J_per_m2": "The energy to part the interface into two relaxed slabs, with the film still strained.", "shortest_distance_across_A": "The shortest distance between an atom of the substrate and one of the film.", "contact_potential_eV": "The film's work function less the substrate's, on the bare faces that join.", "standard_errors": "Rough allowances for tied endings, a field in a slab, charge in r²SCAN's bands or a semimetal's gap on the k-mesh. They aren't statistical, and leave out the method's own error."}, "search": ["the learned potential PET-MAD, with D3's dispersion, relaxed 30 placings of 3 pairs of endings, and has a work of separation of 2.06 J/m² for this one", "BaPd ends, before relaxing and in one cell of its face, in Ba, Pd at 0.8 Å, Pd at 2.5 Å", "V₅Si₃ ends, before relaxing and in one cell of its face, in Si, V₂Si at 1.0 Å, V₂ at 2.0 Å (the cut goes through a plane of Si₂, and leaves it partly filled, with Si)"], "other_endings": ["in the same DFT with V₅Si₃ ending in V₂Si, V₂ at 1.0 Å, V₂Si₂ at 2.3 Å, which ranks 0.14 J/m² behind: contact potential +2.09 eV and work of separation 1.73 J/m², with a bare work function of 4.24 eV for V₅Si₃ and V–Pd nearest across (its joined cell's furthest atom, of Pd, moved 2.07 Å; less sure, for a rearranged joined cell and the start of a reaction or of mixing)", "in the same DFT with V₅Si₃ ending in Si₂, V₂Si at 1.0 Å, V₂ at 2.0 Å, which ranks 0.35 J/m² behind: contact potential +2.64 eV and work of separation 1.50 J/m², with a bare work function of 4.79 eV for V₅Si₃ and Si–Pd nearest across (its joined cell's furthest atom, of Pd, moved 0.79 Å; less sure, for a slab that may have changed form)", "another pair of endings ties with the first, in this ranking or in the potential's alone, so its values could have come first"], "bonding": "shortest distance across 2.42 Å (Si–Pd, the film's atom first); contacts within 1.17 times their covalent radii and 0.7 Å of both atoms' shortest: Si–Pd 4.9 per nm² at 2.42–2.74 Å, V–Pd 3.3 per nm² at 2.70 Å, Si–Ba 1.6 per nm² at 3.09 Å, V–Ba 9.9 per nm² at 3.28–3.72 Å", "structure": {"cell_A": [[0.0, 4.611, 0.0], [-13.184, 0.0, 0.0], [0.0, 0.0, 38.4]], "symbols": "Ba Pd Pd Ba Ba Pd Pd Ba Ba Pd Pd Ba Ba Pd Pd Ba Ba Pd Pd Ba Ba Pd Pd Ba Si V V Si V V V V Si Si V V Si V V Si Si V V Si V V V V Si Si V V Si V V Si Si V V Si V V V V Si Si V V Si V V Si Si V V Si V V V V Si Si V V Si V V Si", "substrate_atoms": 24, "positions_from_the_learned_potential_A": [[-6.59, 1.16, 7.28], [-8.79, 3.47, 8.26], [-8.79, 1.16, 9.76], [-6.59, 3.46, 10.59], [-8.78, 1.16, 13.11], [-6.56, 3.44, 13.95], [-6.52, 1.08, 15.76], [-4.27, 3.03, 16.29], [-2.2, 1.16, 7.28], [-4.4, 3.47, 8.26], [-4.39, 1.16, 9.76], [-2.2, 3.46, 10.59], [-4.36, 1.13, 13.17], [-2.19, 3.76, 14.02], [-2.18, 0.71, 16.77], [-0.08, 3.04, 16.28], [-10.99, 1.16, 7.28], [-0.0, 3.47, 8.26], [-13.18, 1.16, 9.76], [-10.99, 3.46, 10.59], [-0.03, 1.14, 13.15], [-11.01, 3.44, 13.93], [-11.04, 1.08, 15.73], [-8.79, 3.58, 16.22], [-5.46, 3.25, 31.12], [-7.41, 4.41, 30.2], [-10.1, 4.41, 30.2], [-8.75, 2.1, 30.24], [-11.06, 2.15, 29.2], [-6.44, 2.05, 29.2], [-8.74, 0.96, 27.96], [-8.77, 3.24, 27.96], [-6.57, 4.36, 27.91], [-10.93, 4.44, 27.91], [-6.43, 2.09, 26.59], [-11.07, 2.11, 26.59], [-8.75, 2.1, 25.72], [-10.08, 4.4, 25.61], [-7.43, 4.41, 25.61], [-5.46, 0.95, 24.6], [-5.45, 3.25, 24.61], [-7.43, 2.07, 23.63], [-10.07, 2.07, 23.63], [-8.75, 4.35, 23.54], [-11.07, 4.36, 22.64], [-6.44, 4.35, 22.65], [-8.76, 3.17, 21.35], [-8.76, 0.86, 21.35], [-6.56, 1.98, 21.32], [-10.95, 1.98, 21.32], [-6.42, 4.26, 20.04], [-11.08, 4.26, 20.03], [-8.75, 4.35, 19.17], [-10.02, 2.01, 19.08], [-7.48, 2.02, 19.08], [-11.84, 0.79, 18.0], [-12.05, 0.95, 31.12], [-0.81, 2.1, 30.2], [-3.5, 2.11, 30.2], [-2.16, 4.41, 30.24], [-4.47, 4.46, 29.2], [-13.04, 4.35, 29.2], [-2.15, 3.26, 27.96], [-2.18, 0.93, 27.96], [-13.17, 2.06, 27.91], [-4.34, 2.14, 27.91], [-13.02, 4.39, 26.59], [-4.48, 4.42, 26.59], [-2.16, 4.4, 25.72], [-3.48, 2.1, 25.61], [-0.84, 2.1, 25.61], [-12.05, 3.25, 24.6], [-12.05, 0.95, 24.61], [-0.84, 4.43, 23.61], [-3.48, 4.44, 23.61], [-2.16, 2.13, 23.48], [-4.48, 2.15, 22.62], [-13.03, 2.15, 22.62], [-2.16, 1.05, 21.18], [-2.16, 3.32, 21.26], [-13.16, 4.5, 21.3], [-4.34, 4.5, 21.3], [-12.98, 2.2, 19.91], [-4.52, 2.19, 19.91], [-2.16, 2.29, 18.91], [-3.5, 0.01, 19.02], [-0.82, 0.01, 19.02], [-5.67, 0.78, 18.01]], "relaxed_positions_A": [[-6.59, 1.16, 7.28], [-8.79, 3.47, 8.26], [-8.79, 1.16, 9.76], [-6.59, 3.46, 10.59], [-8.78, 1.13, 13.07], [-6.56, 3.42, 13.95], [-6.48, 1.01, 15.75], [-4.28, 3.03, 16.3], [-2.2, 1.16, 7.28], [-4.4, 3.47, 8.26], [-4.39, 1.16, 9.76], [-2.2, 3.46, 10.59], [-4.36, 1.14, 13.15], [-2.19, 3.74, 14.0], [-2.18, 0.66, 16.78], [-0.08, 3.03, 16.3], [-10.99, 1.16, 7.28], [-0.0, 3.47, 8.26], [-13.18, 1.16, 9.76], [-10.99, 3.46, 10.59], [-0.03, 1.14, 13.15], [-11.0, 3.42, 13.94], [-11.07, 1.01, 15.73], [-8.78, 3.51, 16.22], [-5.46, 3.28, 31.17], [-7.41, 4.44, 30.24], [-10.1, 4.44, 30.24], [-8.76, 2.13, 30.28], [-11.07, 2.18, 29.24], [-6.45, 2.08, 29.24], [-8.75, 0.99, 28.0], [-8.78, 3.27, 28.0], [-6.58, 4.4, 27.96], [-10.94, 4.47, 27.96], [-6.44, 2.12, 26.63], [-11.08, 2.14, 26.63], [-8.76, 2.13, 25.76], [-10.08, 4.43, 25.66], [-7.43, 4.44, 25.65], [-5.46, 0.98, 24.65], [-5.46, 3.28, 24.65], [-7.43, 2.1, 23.66], [-10.09, 2.1, 23.66], [-8.76, 4.38, 23.58], [-11.07, 4.39, 22.69], [-6.44, 4.39, 22.69], [-8.76, 3.19, 21.4], [-8.76, 0.88, 21.4], [-6.56, 2.0, 21.35], [-10.95, 2.0, 21.35], [-6.44, 4.26, 20.07], [-11.08, 4.26, 20.06], [-8.76, 4.36, 19.19], [-10.05, 2.03, 19.12], [-7.46, 2.03, 19.12], [-11.84, 0.76, 18.01], [-12.06, 0.98, 31.17], [-0.82, 2.13, 30.24], [-3.51, 2.14, 30.24], [-2.17, 4.44, 30.28], [-4.48, 4.49, 29.24], [-13.04, 4.38, 29.24], [-2.15, 3.3, 28.0], [-2.19, 0.96, 28.0], [-13.17, 2.09, 27.96], [-4.35, 2.17, 27.96], [-13.03, 4.42, 26.63], [-4.49, 4.45, 26.63], [-2.17, 4.43, 25.76], [-3.49, 2.13, 25.66], [-0.84, 2.13, 25.65], [-12.05, 3.29, 24.65], [-12.05, 0.98, 24.65], [-0.84, 4.46, 23.64], [-3.49, 4.46, 23.64], [-2.17, 2.16, 23.52], [-4.48, 2.19, 22.66], [-13.03, 2.18, 22.66], [-2.17, 1.09, 21.25], [-2.17, 3.37, 21.32], [-13.16, 4.54, 21.32], [-4.36, 4.54, 21.32], [-12.97, 2.23, 19.91], [-4.54, 2.23, 19.92], [-2.17, 2.33, 18.95], [-3.5, 0.05, 19.04], [-0.83, 0.05, 19.04], [-5.68, 0.76, 18.02]], "largest_force_eV_per_A": 0.05}, "notes_on_the_results": {"warnings": ["The joined cell has rearranged, moving an atom of Pd in BaPd by 1.2 Å and an atom of Si in V₅Si₃ by 2.1 Å, and another search could end elsewhere.", "The crystals have begun to react or mix, and the values include that. These atoms have lost at least half of their shortest bonds to their own crystal, and are bonded to the other: 1 Pd of BaPd (from Pd to V).", "Alone, the slab of V₅Si₃ has rearranged, moving an atom of Si by 2.3 Å, much as in the joined cell. Its bare levels are that slab's, and the work is measured against it."]}, "run_times": ["structure search with the learned potential PET-MAD and D3 (88 atoms): 284 s on 16 vCPUs (AMD EPYC).", "r²SCAN+rVV10 relaxation of a slab in our DFT code, 6 runs (64 to 88 atoms): 96 to 454 s each on 16 vCPUs (AMD EPYC, Intel Xeon).", "r²SCAN+rVV10 single point of a slab in our DFT code, 6 runs (64 to 88 atoms): 113 to 628 s each on 16 vCPUs (Intel Xeon).", "r²SCAN+rVV10 relaxation of a slab in our DFT code (24 atoms): 67 s on 16 vCPUs (Intel Xeon).", "r²SCAN+rVV10 single point of a slab in our DFT code (24 atoms): 124 s on 16 vCPUs (Intel Xeon)."]}